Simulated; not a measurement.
{"formula": "CdTe", "space_group": "F-43m", "property": "point defect", "of": {"defect": "Ru on Cd's site"}, "method": {"name": "DD-RSH-CAM supercell at one k-point, with the atoms relaxed from where r²SCAN+rVV10 left them after a search in PBEsol, and corrected for its size, with r²SCAN+rVV10's changes of energy in a larger supercell of 128 atoms", "program": "VASP 6.6.1, with our DFT code for the band gap and the permittivities, and pydefect 0.10.1 for the correction", "known_error": "Only four levels of V to Ni in semiconductors were checked, which were 0.5 eV from measured ones on average and up to 1.2; those tests had no larger supercell, no relaxation in the hybrid and no 4d or 5d guest. This method failed a later check on impurities of many sorts, though it would have passed without the cases in Ge. It missed 6 of 24 measured levels, and we allowed at most a fifth. With each missed one put at a band edge, it was off by 19% of the gap on average, and a guess of mid-gap by 28%. That leaves out 82 more, which it hadn't settled or hadn't been run for. Of the 17 in hosts other than Ge it missed 3, and was off by 14%, against that guess's 25%."}, "notes": ["Charges from +2 to −4 were calculated, in a supercell of 54 atoms whose images lie 13.8 Å apart. There, at one mean-value k-point, away from Γ, VASP relaxed 28 defect structures with PBEsol, and then, with r²SCAN+rVV10, the best at each charge that the defect held. A relaxation stops, often at its first step in the second functional, once it is predicted to gain under 4 meV more in the first or 8 meV in the second, and that gain is counted. One that runs out of steps may have up to 50 meV left. The size correction (after Kumagai and Oba) uses a static permittivity of 10.5.", "Each charge's spin was chosen at a k-point that splits degenerate levels, and in PBEsol unless another came close there, so a higher one may be the true one. An electron that might trap itself beside it wasn't sought. Only the nearest neighbours are listed, so longer bonds may be left out.", "The remaining notes are on the crystal's structure and ground state.", "Without spin–orbit coupling, a narrow gap in r²SCAN+rVV10 of a compound of Sb, Te, Hg or Tl can be too wide as well as too narrow.", "With spin–orbit coupling a gap in r²SCAN+rVV10 is usually too narrow, so it needn't be nearer the real one than the gap without."], "caution": "Some of these results are doubtful; see the notes after them.", "structure": {"cell": {"a": 6.52}, "sites": [["Cd", "4a", 0, 0, 0], ["Te", "4c", 0.25, 0.25, 0.25]], "relaxed_in": "r²SCAN+rVV10", "starting_structure": "a measured one from the Crystallography Open Database"}, "values": {"host_band_gap_eV": 1.97, "stable_charges": [2, 1, 0, -1], "transition_levels": [{"charges": "+2/+1", "above_valence_band_eV": 0.16, "below_conduction_band_eV": 1.82}, {"charges": "+1/0", "above_valence_band_eV": 0.53, "below_conduction_band_eV": 1.44}, {"charges": "0/-1", "above_valence_band_eV": 1.0, "below_conduction_band_eV": 0.97}], "capture_of_a_carrier": {"charge_before": -1, "captures": "hole", "zero_phonon_line_eV": 1.0, "relaxation_energy_eV": 0.23, "mean_phonon_energy_meV": 15, "huang_rhys_factor": 15.3, "classical_barrier_to_nonradiative_capture_eV": 0.64, "emission_peak_if_radiative_eV": 0.77, "emission_width_at_300_K_eV": 0.26}}, "ground_state": {"method": "r²SCAN+rVV10", "program": "our DFT code", "energy_above_hull_meV_per_atom": 0, "magnetic_order": "none"}, "notes_on_the_results": {"notes": ["VASP then relaxed the perfect cell and seven of the defect's structures in DD-RSH-CAM, on the same lattice but without dispersion forces. The perfect cell's atoms hardly moved. The valence-band top is the perfect cell's highest level, moved by r²SCAN's step from its k-point to the true top, and the gap of 2.0 eV is DD-RSH-CAM's by our DFT code. These values leave out spin–orbit coupling, which narrows the ground state's gap by 0.26 eV. DD-RSH-CAM's share of exact exchange falls from 100% at short range to 13% at long range, which is the inverse of the crystal's electronic permittivity, and is half way between at 0.4 Å.", "With r²SCAN+rVV10, VASP also relaxed the states that are stable or nearly so in a larger supercell, of 128 atoms whose images lie 18.4 Å apart, and corrected them likewise. That changed their energies by −0.08 eV at +2, +0.02 eV at +1, +0.05 eV at 0 and −0.01 eV at −1. DD-RSH-CAM wasn't run in that cell, and its energies at those charges are given the same changes.", "As the Fermi level rises through the gap, the defect's charge goes from +2 to +1, then 0, then −1. (+2/+1) lies 0.16 eV above the valence-band top and 1.82 eV below the conduction-band bottom. (+1/0) lies 0.53 eV above the valence-band top and 1.44 eV below the conduction-band bottom. (0/−1) lies 1.00 eV above the valence-band top and 0.97 eV below the conduction-band bottom.", "Counting from the valence-band top, the study from r²SCAN+rVV10's energies, in HSE06's gap of 1.6 eV, has (+2/+1) at 0.25 eV; (+1/0) at 0.70 eV; (0/−1) at 1.10 eV. That puts (+2/+1) 1.32 eV, (+1/0) 0.88 eV and (0/−1) 0.47 eV below HSE06's conduction-band bottom.", "At a charge of 0, with two unpaired electrons and 87% of the atoms' spin on one Ru, it has 4 Te at 2.64 to 2.71 Å, where Cd had 4 Te at 2.82 Å. At a charge of −1, with three unpaired electrons and 95% of the atoms' spin on one Ru, it has 4 Te at 2.73 Å, where Cd had 4 Te at 2.82 Å. At a charge of +1, with one unpaired electron and 77% of the atoms' spin on one Ru, it has 4 Te at 2.59 to 2.62 Å, where Cd had 4 Te at 2.82 Å. At a charge of +2, it has 4 Te at 2.53 Å, where Cd had 4 Te at 2.82 Å.", "In DD-RSH-CAM some of the charge is in a band at a charge of −2 and −3, so those are left out.", "The defect's own relaxation in DD-RSH-CAM gained 0.02 eV at +2, 0.01 eV at +1, 0.02 eV at 0, 0.03 eV at −1 and 0.03 eV at −4.", "At a charge of −1 the defect can capture a hole from the valence-band top, which frees 1.00 eV. The atoms then move, by 4.5 amu^½ Å in mass-weighted distance, and give 0.23 eV to phonons, so the emission peaks at 0.77 eV. Of that relaxation, 0.06 eV is the correction for the cell's size, mostly for the ions' polarisation beyond it. The motion and its forces are only those within the cell. By the forces that set off that motion, the phonons' mean energy is 15 meV, and so the Huang–Rhys factor is 15. That makes the band 0.14 eV wide at half its height in the cold, and 0.26 eV at 300 K. The two states' parabolas cross 0.64 eV up, which is the classical barrier to capture without light. Any error in DD-RSH-CAM's gap passes into these energies. Stiff modes rule the phonons' mean energy, so the Huang–Rhys factor is a lower bound. This isn't the light of a transition within Ru's own d or f shells, which wasn't calculated. This hybrid's light wasn't checked against measurement.", "Where Ru has a partly filled d or f shell, its levels are less sure, since its starting structures and spins come from semilocal functionals, and a hybrid too can misplace such a shell. That near the valence-band top, and at so high a charge, (+2/+1) may not lie in the gap at all, given the error of the correction for the cell's size.", "The functionals r²SCAN+rVV10, HSE06 and DD-RSH-CAM agree that this defect can turn positive (a donor level) or negative (an acceptor level), and that it is stable at a charge of +2, +1, 0 and −1. A level counts here however deep it is, and needn't dope the crystal. Of the levels that can be compared, (0/−1) differs most: r²SCAN+rVV10, HSE06 and DD-RSH-CAM put it 70%, 66% and 51% of the way up their gaps, and differ by 19% of the gap. These results aren't independent: each hybrid starts from r²SCAN+rVV10's structures and spins and tries no other charge, and r²SCAN+rVV10 takes HSE06's band edges."]}, "run_times": {"this_property": ["Our DFT code, r²SCAN DFPT permittivity and Born charges with their ground state (2 atoms, 7×7×7 k-mesh, 10×10×10 k-mesh for the density and further k-points of its own for the field's response): 17 s on 4 vCPUs (AMD EPYC).", "Our DFT code, RPA@r²SCAN dielectric matrix at one q-point with its ground state (2 atoms, 2×2×2 k-mesh, 622 empty bands, 150 eV screening cutoff): 3 s on 4 vCPUs (AMD EPYC).", "Our DFT code, DD-RSH-CAM single point (2 atoms, 6×6×6 k-mesh): 12 s on 16 vCPUs (AMD EPYC).", "Our DFT code, r²SCAN single point, 2 runs (2 atoms): 2 s (5×5×5 k-mesh) and 3 s (8×8×8 k-mesh) on 4 vCPUs (Intel Xeon 6975P-C).", "Our DFT code, r²SCAN single point with band energies, 3 runs (2 atoms): from 3 s (7×7×7 k-mesh, bands at 4 k-points) to 5 s (5×5×5 k-mesh, bands at 2 k-points) on 4 vCPUs, summing to 12 s.", "Our DFT code, HSE06 single point (2 atoms, 6×6×6 k-mesh): 4 s on 16 vCPUs (AMD EPYC).", "Our DFT code, r²SCAN DFPT Γ-point phonons, permittivity and Born charges with their ground state (2 atoms, 7×7×7 k-mesh, 10×10×10 k-mesh for the density and further k-points of its own for the field's response): 36 s on 4 vCPUs (AMD EPYC).", "pydefect, finite-size charge corrections, 40 runs: 2 to 3 s each on 4 vCPUs, summing to 83 s.", "Its runs, timed or not, include those on the perfect crystal, and the semilocal search for the defect's structures."]}}